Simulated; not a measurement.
{"property": "segregation of a dopant, solute or vacancy to a planar fault", "host": "Ti", "host_structure": "hcp", "fault": "I2 stacking fault on (0 0 0 1)", "guest": "Nb on a site of Ti", "series": ["Guests on sites of Ti at the I2 stacking fault on (0 0 0 1) in hcp Ti"], "definition": "A segregation energy is that of the cell with the guest at a site, less that with it at the reference, 10.5 Å from the fault's middle. A negative one means that the fault binds the guest.", "method": "r²SCAN, with plane waves and PAW, in a fixed periodic cell of 120 sites, in which the faults lie 23 Å apart and the guest 10.2 Å from its images. The learned potential PET-MAD, which knows no charge, relaxed 15 starts, with the guest or its neighbours pushed off each site. r²SCAN relaxed every atom, from each ideal site, keeping each start's symmetry. The plane waves faded out smoothly about a cutoff of 360 eV, with Gaussian smearing of 0.2 eV, and energies are taken to zero width. It was relaxed on 3×3×1 k-points, and its energy is on 6×6×2. The DFT code's search for lower electronic states ran on each final structure, on the coarser mesh, and included magnetic ones. PBEsol and RPBE repeated the main sites as single points on r²SCAN's structures, at 330 and 330 eV. The structures were scaled by 0.989 for PBEsol and 1.011 for RPBE, which brings the pure host to that functional's own volume. There is no spin–orbit coupling, and no vibration or temperature. Neighbours are listed out to 3.51 Å, or to 1.22 times the nearest one's distance if that is more.", "known_errors": "No segregation energy has been checked directly. The changes that they imply in an intrinsic fault's energy missed their check against four measured alloys of Cu and Ag, with 5 to 10% of solute: all fell, as measured, but the median error was 75% (8 mJ/m²), and the three of Cu fell too far. Wider or longer cells, or denser k-meshes, moved the energies of ten substitutional solutes in nonmagnetic elemental metals by 0.005 eV (5%) on average, and at most by 0.02. Larger cells weren't tried in compounds. A search with three times the starts and no symmetry changed one of 13 cases drawn at random, none of them an interstitial, by over 0.01 eV. That was Ni in TiN, by 0.06, which can leave its site in several directions. A metal's expansion is an estimate, corrected by the finer mesh's stress and a guessed stiffness, and can differ by 0.05 Å from its relaxed structure's.", "segregation_energy_on_the_site_nearest_the_fault's_middle_eV": {"r2SCAN": -0.222, "PBEsol": -0.191, "RPBE": -0.179}, "agreement": "The methods agree on the sign. They span 0.043, or 22% of their mean size.", "sites": [{"height_ang": -1.17, "segregation_energy_eV": {"r2SCAN": -0.222, "PBEsol": -0.191, "RPBE": -0.179}, "r2SCAN": {"without_the_guest": {"stacking": "cubic", "neighbours_ang": "3 Ti at 2.888, 3 Ti at 2.895, 6 Ti at 2.936"}, "neighbours_ang": "3 Ti at 2.903, 3 Ti at 2.907, 6 Ti at 2.961", "move_off_the_site_ang": 0.01, "segregation_on_the_coarser_mesh_eV": -0.214}}, {"height_ang": -3.51, "segregation_energy_eV": {"r2SCAN": -0.069, "PBEsol": -0.064, "RPBE": -0.058}, "r2SCAN": {"without_the_guest": {"stacking": "hexagonal", "neighbours_ang": "3 Ti at 2.883, 3 Ti at 2.888, 6 Ti at 2.936"}, "neighbours_ang": "3 Ti at 2.912, 3 Ti at 2.920, 6 Ti at 2.931", "move_off_the_site_ang": 0.0, "segregation_on_the_coarser_mesh_eV": -0.066}}, {"height_ang": -5.84, "segregation_energy_eV": {"r2SCAN": -0.027}, "r2SCAN": {"without_the_guest": {"stacking": "hexagonal", "neighbours_ang": "3 Ti at 2.868, 3 Ti at 2.883, 6 Ti at 2.936"}, "neighbours_ang": "3 Ti at 2.892, 3 Ti at 2.907, 6 Ti at 2.938", "move_off_the_site_ang": 0.0, "segregation_on_the_coarser_mesh_eV": -0.026}}, {"height_ang": -8.16, "segregation_energy_eV": {"r2SCAN": -0.004}, "r2SCAN": {"without_the_guest": {"stacking": "hexagonal", "neighbours_ang": "3 Ti at 2.868, 3 Ti at 2.876, 6 Ti at 2.936"}, "neighbours_ang": "6 Ti at 2.896, 6 Ti at 2.940", "move_off_the_site_ang": 0.0, "segregation_on_the_coarser_mesh_eV": -0.004}}, {"height_ang": -10.48, "role": "the reference", "stands_at_eV": 0.0, "r2SCAN": {"without_the_guest": {"stacking": "hexagonal", "neighbours_ang": "3 Ti at 2.871, 3 Ti at 2.876, 6 Ti at 2.936"}, "neighbours_ang": "6 Ti at 2.897, 6 Ti at 2.939", "move_off_the_site_ang": 0.0}}], "change_in_the_fault's_energy_for_each_percent_of_those_sites_mJ_per_m2": {"about": "It's an estimate for dilute guests spread at random, with no segregation. One part sums the energies on the 6 atomic planes of Ti nearest the fault, and is uncertain by about 0.6, from the reference alone. The other is from the fault's own stress, as each per cent changes the lattice by +0.022%, taken as alike along all axes.", "r2SCAN": -13.5, "its_parts": {"from_the_sites": -13.6, "from_the_lattice": 0.2}}, "relaxation_volume_at_the_reference_from_the_cell's_pressure_r2SCAN_ang3": 1.2, "clean_fault_r2SCAN": {"energy_mJ_per_m2": 343, "expansion_along_the_normal_ang": 0.08, "volume_for_each_site_ang3": 17.38}, "perfect_crystal_r2SCAN": {"space_group": "P6_3/mmc (194)", "unstrained_cell_to_which_the_indices_refer": {"a_ang": 2.936, "b_ang": 2.936, "c_ang": 4.639, "alpha": 90.0, "beta": 90.0, "gamma": 120.0}, "bulk_modulus_at_fixed_shape_and_sites_GPa": 117}, "structures_r2SCAN": {"about": "The atoms are those nearest the guest, in Å from it, with z along the fault's normal.", "cell_ang": [[8.808, -5.085, 0.0], [0.0, 10.17, 0.0], [-1.468, -0.848, 23.278]], "at_a_height_of_-1.17_ang": ["Nb 0.000 0.000 0.000", "Ti 0.003 -1.706 2.347", "Ti -1.476 0.855 2.347", "Ti 1.481 0.855 2.348", "Ti -1.466 -0.847 -2.362", "Ti 1.467 -0.847 -2.363", "Ti 0.000 1.694 -2.363", "Ti 1.479 2.565 -0.011", "Ti 2.961 -0.001 -0.011", "Ti -1.482 -2.564 -0.012", "Ti 1.482 -2.564 -0.012", "Ti -2.961 -0.002 -0.012", "Ti -1.479 2.565 -0.012", "Ti -2.925 -1.689 2.331", "Ti 2.930 -1.689 2.331", "Ti 0.002 3.382 2.331", "Ti 2.932 1.693 -2.345", "Ti 0.000 -3.385 -2.345", "Ti -2.932 1.693 -2.345", "Ti 0.001 0.000 -4.679", "Ti -1.465 -0.846 4.672", "Ti 1.470 -0.846 4.672", "Ti 0.003 1.696 4.672", "Ti -1.461 -4.235 2.339", "Ti -4.399 0.852 2.339", "Ti 1.467 -4.235 2.339", "Ti -2.935 3.388 2.339", "Ti 2.938 -3.389 -2.347", "Ti -1.467 4.239 -2.347", "Ti 4.404 -0.849 -2.347"], "at_the_reference": ["Nb 0.000 0.000 0.000", "Ti -1.469 -0.848 -2.346", "Ti 1.469 -0.849 -2.347", "Ti 0.000 1.697 -2.347", "Ti -1.470 -0.849 2.349", "Ti 1.470 -0.849 2.349", "Ti 0.000 1.697 2.349", "Ti 1.475 -2.541 -0.001", "Ti -1.463 2.548 -0.001", "Ti 1.462 2.549 -0.001", "Ti 2.939 -0.008 -0.001", "Ti -1.477 -2.542 -0.001", "Ti -2.940 -0.008 -0.001", "Ti 2.934 1.694 2.323", "Ti 2.935 1.695 -2.320", "Ti -0.001 -3.390 -2.320", "Ti -2.936 1.694 -2.320", "Ti -0.001 -3.389 2.323", "Ti -2.936 1.694 2.323", "Ti -0.001 -0.001 4.649", "Ti 0.000 0.000 -4.654", "Ti 2.938 -3.391 -2.318", "Ti 4.406 -0.849 -2.318", "Ti -1.468 4.240 -2.318", "Ti 1.468 4.240 -2.318", "Ti 2.937 -3.392 2.321", "Ti -1.469 4.240 2.321", "Ti -4.407 -0.849 2.322", "Ti -2.938 -3.392 2.322", "Ti 4.397 2.539 -0.001"]}, "run_times": ["r²SCAN relaxation of the perfect crystal, in the DFT code (2 atoms): 17 s on 8 vCPUs (AMD EPYC).", "r²SCAN relaxation of a fault, with single points of it and of the perfect crystal, in the DFT code (10 atoms): 127 s on 16 vCPUs (AMD EPYC).", "a search of a guest's sites and forms on the learned potential PET-MAD (120 atoms): 20 s on 16 vCPUs (Intel Xeon).", "r²SCAN runs of the wide cell without a guest, in the DFT code, 2 runs (120 atoms): 193 to 194 s each on 16 vCPUs (AMD EPYC, Intel Xeon).", "r²SCAN relaxation and single point of a guest at one site, in the DFT code, 5 runs (120 atoms): 799 to 903 s each on 32 vCPUs (AMD EPYC, AMD EPYC 9755, Intel Xeon).", "PBEsol search for the perfect crystal's volume, in the DFT code (2 atoms): 5 s on 8 vCPUs (AMD EPYC).", "PBEsol single points on r²SCAN's structures, in the DFT code, 3 runs (120 atoms): 511 to 626 s each on 16 vCPUs (AMD EPYC 9755, Intel Xeon 6975P-C).", "RPBE search for the perfect crystal's volume, in the DFT code (2 atoms): 7 s on 8 vCPUs (AMD EPYC).", "RPBE single points on r²SCAN's structures, in the DFT code, 3 runs (120 atoms): 568 to 827 s each on 16 vCPUs (AMD EPYC 9755, Intel Xeon 6975P-C)."]}